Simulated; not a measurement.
{"formula": "Mg4Pd9Al24", "space_group": "P-1", "property": "relaxed structure and formation energy", "method": {"name": "r²SCAN", "program": "dft", "known_error": "On alloys and other crystals with few anions or none in our tests, it missed measured formation enthalpies by 0.05 eV per atom and volumes by 1.5% on average. Its competing phases and elements may have used any of our builds. Put on one zero, their energies agreed within 0.13 meV per atom in nine of ten, but about one magnetic run in fifty ended in another state."}, "notes": ["A learned potential took the relaxation's first steps, and DFT finished it. No distortion of lower symmetry was looked for, except any that an order of spins or orbitals brings, so the crystal may be unstable against one.", "The hull is built from a list of measured and predicted phases of these elements, in the same method. Most of those were relaxed by a learned potential and then loosely by DFT, which in a few left the potential's cell as it was.", "In our tests the cohesive energies of 22 transition metals missed by 0.4 eV per atom on average, and a compound carries its elements' errors in proportion.", "The states at the Fermi level are averaged over about 0.1 eV.", "A label such as Mg1 counts that element's sites, in the structure's order.", "The formation energy is relative to hcp Mg, fcc Pd (ferromagnetic in r²SCAN, unlike the real metal; the moments lower that metal by about 10 meV per Pd atom) and fcc Al.", "Our list of phases has no other structure of this formula, so none was compared."], "values": {"formation_energy_eV_per_atom": -0.511, "energy_above_hull_meV_per_atom": 3, "cohesive_energy_eV_per_atom": 4.02, "band_gap_eV": 0.0, "states_at_fermi_level_per_eV_per_atom": 0.23, "unenhanced_sommerfeld_coefficient_mJ_per_K2_per_mol_of_atoms": 0.55, "density_g_per_cm3": 4.58, "volume_Å3_per_atom": 16.68, "magnetic_order": "none", "dimensions_of_bonding": 3, "is_polar": false, "nearest_neighbours_Å": {"Pd–Al": 2.5, "Mg–Al": 2.94}, "neighbours": {"Mg1 and Mg2": "11 Al at 2.94 to 3.38 Å and 3 Pd at 3.15 to 3.20 Å", "Pd1 and Pd4": "8 Al at 2.51 to 2.59 Å", "Pd2, Pd3 and Pd5": "8 Al at 2.50 to 2.73 Å and 2 Mg at 3.15 to 3.20 Å", "Al1 and Al7": "4 Pd at 2.55 to 2.65 Å, 6 Al at 2.89 to 2.93 Å and 1 Mg at 3.07 to 3.08 Å", "Al2 and Al8": "3 Pd at 2.51 to 2.58 Å, 5 Al at 2.73 to 2.85 Å and 3 Mg at 3.12 to 3.38 Å", "Al3, Al9 and Al11": "3 Pd at 2.50 to 2.53 Å, 5 Al at 2.80 to 2.93 Å and 2 Mg at 2.94 to 2.96 Å", "Al4, Al10 and Al12": "2 Pd at 2.52 to 2.56 Å, 6 Al at 2.72 to 2.85 Å and 2 Mg at 3.02 to 3.04 Å", "Al5": "3 Pd (1 at 2.54 and 2 at 2.59 Å), 5 Al at 2.78 to 2.85 Å and 2 Mg at 3.14 and 3.17 Å", "Al6": "4 Pd (1 at 2.56, 1 at 2.72 and 2 at 2.73 Å) and 6 Al at 2.81 to 2.95 Å"}, "lowest_mixture_of_other_formulas": [{"formula": "Pd8Al21", "space_group": "I4_1/a", "share_of_atoms": 0.653, "formation_energy_eV_per_atom": -0.556, "structure_is_from": "the Materials Project"}, {"formula": "Mg2PdAl3", "space_group": "P6_3/mmc", "share_of_atoms": 0.324, "formation_energy_eV_per_atom": -0.408, "structure_is_from": "Alexandria"}, {"formula": "Pd2Al3", "space_group": "P-3m1", "share_of_atoms": 0.022, "formation_energy_eV_per_atom": -0.804, "structure_is_from": "the Materials Project"}], "energy_above_that_mixture_meV_per_atom": 3}, "structure": {"cell": {"a": 7.408, "b": 7.395, "c": 13.222, "alpha": 79.41, "beta": 85.18, "gamma": 60.11}, "sites": [["Mg", "2i", -0.0057, 0.2665, 0.2059], ["Mg", "2i", 0.3337, 0.0702, 0.7949], ["Pd", "1a", 0, 0, 0], ["Pd", "2i", 0.012, 0.11, 0.6386], ["Pd", "2i", 0.3259, 0.4546, 0.6357], ["Pd", "2i", 0.331, 0.3323, 0.9967], ["Pd", "2i", 0.3309, 0.2037, 0.3618], ["Al", "2i", -0.0001, 0.1856, 0.4423], ["Al", "2i", 0.001, 0.3518, 0.9467], ["Al", "2i", 0.0058, 0.5576, 0.3261], ["Al", "2i", 0.1194, 0.8174, 0.1835], ["Al", "2i", 0.3311, 0.6881, 0.9483], ["Al", "2i", 0.3312, 0.5214, 0.4387], ["Al", "2i", 0.3344, 0.1466, 0.5581], ["Al", "2i", 0.3327, 0.9858, 0.0551], ["Al", "2i", 0.3322, 0.8829, 0.3254], ["Al", "2i", 0.3319, 0.391, 0.1818], ["Al", "2i", 0.3448, 0.7664, 0.6732], ["Al", "2i", 0.4576, 0.395, 0.8158]], "relaxed_in": "r²SCAN", "before_relaxation": {"source": "a guess, made by putting other elements into another crystal's structure, and relaxing or resizing it with learned potentials", "space_group": "P-1", "cell": {"a": 7.415, "b": 7.424, "c": 13.116, "alpha": 79.33, "beta": 84.62, "gamma": 60.13}, "sites": [["Mg", "2i", 0.0012, 0.2596, 0.2058], ["Mg", "2i", 0.3299, 0.0687, 0.7944], ["Pd", "1a", 0, 0, 0], ["Pd", "2i", 0.0105, 0.1107, 0.6395], ["Pd", "2i", 0.3231, 0.4557, 0.6363], ["Pd", "2i", 0.3296, 0.3294, 0.9994], ["Pd", "2i", 0.3334, 0.2017, 0.3607], ["Al", "2i", 0.0007, 0.1847, 0.4426], ["Al", "2i", 0.0033, 0.3524, 0.9443], ["Al", "2i", 0.0084, 0.5561, 0.3253], ["Al", "2i", 0.1251, 0.8136, 0.1826], ["Al", "2i", 0.3295, 0.6867, 0.9499], ["Al", "2i", 0.3319, 0.5215, 0.4366], ["Al", "2i", 0.3335, 0.1481, 0.5575], ["Al", "2i", 0.3341, 0.9847, 0.056], ["Al", "2i", 0.3353, 0.8808, 0.3256], ["Al", "2i", 0.336, 0.3904, 0.1817], ["Al", "2i", 0.3414, 0.768, 0.6723], ["Al", "2i", 0.4499, 0.3974, 0.8171]]}}, "notes_on_the_results": {"notes": ["The relaxed crystal is itself among the listed phases, one built by analogy with a form of Tm₄Pd₉Al₂₄.", "No moments survive from a start with parallel spins."]}, "run_times": {"relaxation_and_ground_state": ["The learned potential PET-MAD, first guess at the structure, which DFT may not use (37 atoms): 13 s on 4 vCPUs (AMD EPYC).", "r²SCAN single point, 4 runs (37 atoms): from 11 s (18 k-points, spin-polarised) to 26 s (168 k-points) on 16 vCPUs (AMD EPYC), summing to 68 s.", "r²SCAN relaxation, 2 runs (37 atoms): 24 s (75 k-points, 5 steps) and 97 s (168 k-points, 4 steps) on 16 vCPUs.", "r²SCAN single point with band energies (37 atoms, 96 k-points, bands at 259 k-points): 37 s on 16 vCPUs (AMD EPYC).", "Together these used 61 vCPU-minutes."]}}